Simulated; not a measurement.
{"formula": "Ag2PtF6", "space_group": "P4_2/mnm", "property": "spin–orbit splittings at the band edges", "method": {"name": "r²SCAN with spin–orbit coupling", "program": "dft", "known_error": "In our tests on 11 semiconductors with no atom heavier than tellurium, r²SCAN's split-off energies were typically 5% under the measured ones (in Carrier and Wei, arXiv:cond-mat/0403409), while its gaps are usually too narrow, and its spin splittings have had only one test against measurement (Sakano et al., arXiv:1205.3005)."}, "notes": ["The bands, and so the gap, were made self-consistent with spin–orbit coupling, with no atom moved.", "The crystal has an inversion, which with time reversal keeps every level twofold, so no band's spins are split.", "Coordinates of k are in the reciprocal axes of the conventional cell.", "The remaining notes are on the crystal's structure and ground state.", "r²SCAN puts Cu's and Ag's filled d levels too high, so such a compound's gap is typically 1 to 2 eV too narrow, and can close."], "values": {"r²SCAN_gap_without_the_coupling_eV": 1.94, "r²SCAN_gap_with_the_coupling_eV": 1.95, "valence_top_at": "near k = (0.33, 0, 0)", "conduction_bottom_at": "A", "valence_spin_splitting_meV": 0, "valence_spin_splitting_coefficient_α_eV_Å": 0, "conduction_spin_splitting_meV": 0, "conduction_spin_splitting_coefficient_α_eV_Å": 0}, "structure": {"cell": {"a": 5.173, "c": 10.523}, "sites": [["Ag", "4e", 0, 0, 0.3376], ["Pt", "2a", 0, 0, 0], ["F", "4f", 0.2675, 0.2675, 0], ["F", "8j", 0.3214, 0.3214, 0.3614]], "relaxed_in": "r²SCAN", "starting_structure": "a calculated one from the Open Quantum Materials Database"}, "ground_state": {"method": "r²SCAN", "program": "dft", "energy_above_hull_meV_per_atom": 0, "magnetic_order": "none"}, "notes_on_the_results": {"notes": ["Without the coupling, neither edge is a threefold level that lies clear of the other bands, so no split-off energy is given."]}, "run_times": {"this_property": ["r²SCAN+SOC single point with band energies (18 atoms, 75 k-points, with a search for the band edges over many further k-points): 13 s on 16 vCPUs (AMD EPYC)."]}}